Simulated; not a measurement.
{"formula": "Rh3IrPt4", "space_group": "I4/mmm", "property": "electric field gradients and quadrupole couplings", "method": {"name": "r²SCAN", "program": "our DFT code", "known_error": "In our tests on 74 crystals, 83 quadrupole couplings of various elements lay typically 10% from the measured ones, and within 25% four times in five, though small ones can be far off."}, "notes": ["The gradients are for atoms at rest. Vzz is the tensor's principal value of largest size. A coupling is the size of eQVzz/h, for the isotope's tabulated quadrupole moment Q (Stone, IAEA, INDC(NDS)-0833, 2021). A site's number counts its element's sites in the structure's order. The gradients are calculated with harder PAW data than usual, which can change the gradients at elements other than Ir by about a tenth.", "Spin–orbit coupling is left out, which can move the gradients at and beside Ir and Pt. In our tests it moved some heavy elements' by next to nothing, and Bi's in Bi₂Se₃ by over half.", "The gradient at Pt is what is left of large parts that cancel. In our repeats of gradients over 0.3 × 10²¹ V/m² that passed our other checks, our DFT code's and VASP's sizes differed by over a quarter at 3 of 36 sites of Pd and 12 of 55 of Pt.", "The gradient at Ir is less sure than the known error says. In our repeats of gradients over 0.3 × 10²¹ V/m² that passed our other checks, our DFT code's and VASP's sizes differed by over a quarter at 17 of 48 sites of Ni and 12 of 44 of Ir, against 4% of all others."], "caution": "Some of these results are doubtful; see the notes after them.", "structure": {"cell": {"a": 3.881, "c": 15.457}, "sites": [["Rh", "2a", 0, 0, 0], ["Rh", "4e", 0, 0, 0.2503], ["Ir", "2b", 0, 0, 0.5], ["Pt", "8g", 0, 0.5, 0.1247]], "relaxed_in": "r²SCAN", "starting_structure": "a calculated one from the Alexandria database"}, "values": {"sites": {"Rh1": {"Vzz_1e21_V_per_m2": 0.06, "asymmetry": 0.0}, "Rh2": {"Vzz_1e21_V_per_m2": -0.46, "asymmetry": 0.0}}}, "ground_state": {"method": "r²SCAN", "program": "our DFT code", "energy_above_hull_meV_per_atom": 50, "magnetic_order": "none"}, "notes_on_the_results": {"notes": ["At Ir, a coarser mesh of k-points changes the gradient by 10%.", "By Löwdin's projections, Ir's d orbitals hold 7.88 electrons, and dxy + dx²−y² − (dxz + dyz)/2 − dz² is +0.02, with z along the axis of Vzz. These counts move charge from anions to cations, so they compare only between sites with like neighbours, and to about 0.03 electron. A positive imbalance makes Vzz more positive, but uneven p orbitals, which aren't counted, often outweigh it.", "At Rh1, Rh2 and Pt, a coarser mesh of k-points may change the gradient by up to a quarter, or by 0.04 × 10²¹ V/m² where it is small."]}, "run_times": {"this_property": ["Our DFT code, r²SCAN single point with electric field gradients (8 atoms, 3,456 k-points, 800 eV cutoff): 34 s on 16 vCPUs (AMD EPYC).", "Our DFT code, r²SCAN single point with electric field gradients (8 atoms, 1,728 k-points, 800 eV cutoff): 2.1 min on 4 vCPUs (Intel Xeon).", "Our DFT code, r²SCAN single point (8 atoms, 800 k-points): 31 s on 4 vCPUs (Intel Xeon).", "Together these used 20 vCPU-minutes."]}}